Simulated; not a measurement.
{"formula": "KAmSe2", "space_group": "R-3m", "property": "plasma frequency and Fermi velocity", "method": {"name": "r²SCAN+rVV10", "program": "The DFT code and BoltzTraP2 26.3.1", "known_error": "In our tests on 28 metals, its plasma frequencies missed the measured ones by 13% in the median and were mostly too high, most of all in the magnets Fe and FeSn, at 1.7 and 2.6 times the measured."}, "notes": ["BoltzTraP2 interpolated the bands from 512 irreducible k-points. The sums over the Fermi surface are at 300 K, without spin–orbit coupling. The plasma frequency is Drude's, unscreened. All electrons are taken to have one mean free path λ, which isn't calculated. Correlations that make electrons heavier are left out.", "In reality an actinide's 5f bands are much changed by spin–orbit coupling and by correlation, which are left out, so these figures are only a rough guide wherever those bands reach the Fermi level.", "These are the figures of the magnetic order that is given, and can change much with that order.", "The remaining notes are on the crystal's structure and ground state.", "Nearly all the compounds of Am from which the hull is built are copies of like elements' compounds, so a missing competing phase is likelier than usual.", "A partly filled 5f shell has several states in r²SCAN, and a calculation can end in one that is up to 0.1 eV per atom above the lowest, with another gap and another ranking of the magnetic orders. In our tests against measurement, r²SCAN bound trivalent americium too weakly, by about 0.8 eV for each Am atom, and tetravalent by 0.4. So it can make americium divalent where it really isn't.", "The ground state's moments on americium are the spins alone, without the orbital moments that spin–orbit coupling brings. In trivalent americium, the usual kind, the orbital moment cancels the spin, so americium may really have no moment.", "r²SCAN puts the filled 5f levels of americium too high and the empty ones too low, which can close a gap, and then makes its magnetic order unreliable.", "r²SCAN+rVV10 can give a metal moments that are too large, or that the real one lacks, and can choose the wrong order."], "caution": "The crystal's structure or ground state is in some doubt; see the notes after the results.", "values": {"plasma_frequency_eV": 1.55, "rms_fermi_velocity_1e5_m_per_s": 2.04, "resistivity_times_mean_free_path_1e-16_ohm_m2": 47.7, "lowest_plasma_frequency_eV": 0.5, "highest_plasma_frequency_eV": 1.87, "resistivity_times_mean_free_path_along_best_axis_1e-16_ohm_m2": 34.3, "resistivity_times_mean_free_path_along_worst_axis_1e-16_ohm_m2": 219, "spin_polarisation_of_current_percent": 100}, "structure": {"cell": {"a": 4.308, "c": 22.326}, "sites": [["K", "3a", 0, 0, 0], ["Am", "3b", 0, 0, 0.5], ["Se", "6c", 0, 0, 0.236]], "relaxed_in": "r²SCAN+rVV10", "starting_structure": "a guess, made by putting other elements into another crystal's structure, with its cell estimated from like compounds, by learned potentials and a fit to DFT's volumes"}, "ground_state": {"method": "r²SCAN+rVV10", "program": "dft", "energy_above_hull_meV_per_atom": 0, "magnetic_order": "ferromagnetic", "kind_of_order_is_decided_in_this_method": false}, "notes_on_the_results": {"notes": ["The plasma frequency is 1.87 eV in the ab plane and 0.50 along c, with a root mean square of 1.55.", "The resistivity times λ is 34.3 × 10⁻¹⁶ Ω m² in the ab plane and 219 along c, with a harmonic mean of 47.7.", "The mean plasma frequency is 1.55 eV for the majority spin and 0.00 eV for the minority spin, which add in squares. In these sums the two spins have 0.66 and 0.00 states per eV and atom. With one relaxation time, the current's spin polarisation is 100%, in favour of the majority spin.", "The remaining notes are on the crystal's structure and ground state.", "The magnetic order is undecided, since the lowest states are too close to rank with confidence."]}, "run_times": {"this_property": ["r²SCAN+rVV10 single point with band energies, 5 runs (4 atoms, 2,048 k-points, spin-polarised): from 36 s (bands at 88 k-points) to 51 s (bands at 512 k-points) on 16 vCPUs (Intel Xeon), summing to 3.7 min.", "BoltzTraP2, band interpolation and Boltzmann transport, 3 runs (4 atoms, 3 bands): from 3 s (88 irreducible k-points) to 5 s (512 irreducible k-points) on 4 vCPUs, summing to 11 s.", "Together these used 60 vCPU-minutes."]}}